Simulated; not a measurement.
{"what": "Modifying a surface, as before an etch: added HF, on bare bixbyite In₂O₃(111)", "coverage": "3 HF molecules in the cell, which is 1.7 per nm², or 3 for each (1×1) cell of the unreconstructed face", "series": "The coverage changes, through 1, 3, 6, 9, 12 and 18 in the cell.", "method": "Plane-wave PAW DFT in our DFT code, with a smooth cutoff centred on 570 eV, a Γ-centred 2×2 mesh, a dipole correction, and Gaussian smearing of 0.02 eV, extrapolated to zero. Slabs and gases were relaxed in r²SCAN+rVV10. RPBE, rev-vdW-DF2 and HSE06 are single points on the r²SCAN+rVV10 structures and lattice, and of those only rev-vdW-DF2 has dispersion. The cell keeps the untreated lattice, so a modified layer can be strained. Energies have no zero-point, thermal or spin–orbit terms, and none is a barrier. Each slab's energy had a search for lower electronic states, spin-polarised ones included (a lighter one in HSE06). Each gas is the lowest of a few shapes, in each functional's own lowest spin, which needn't be the measured ground state.", "starting_surface": "In₄₈O₇₂, over 177.7 Å². The slab was cut from the bulk crystal, with 3 trilayers, of which the lowest is held. Its back is bare and relaxed.", "search": "Basin hopping with short anneals, on the learned potentials PET-MAD-XS and PET-MAD-S (1.6), which have no spin, tried 6,060 structures, with the added atoms on the surface, in its bonds and beneath it. The lowest structures with other added elements were also tried here, first on a learned potential. The surface's own atoms could move, but none was added or lost. A structure didn't count if a molecule had come off (but for a hydride that hydrogen bonds hold), if two like added atoms had bonded, if one lay among the held atoms, or if it stood over 6 Å above the starting top. DFT calculated 16 of them and relaxed 13, with PET-MAD-S choosing the optimiser's steps. The lowest in this cell needn't be the real surface's form, nor one that it can reach.", "known_errors": "This surface's values haven't been checked against measurements. On elemental metals, r²SCAN+rVV10 overbound 14 measured adatoms by a mean 12% of their bonds (0.41 eV), and RPBE erred by 5%. Against nine measured enthalpies of reactions among main-group gases, the bare electronic energies were off by a mean 2% (0.16 eV) in r²SCAN+rVV10, 8% in RPBE, 5% in rev-vdW-DF2 and 2% in HSE06. Against four of tungsten's fluorides, which also lack spin–orbit coupling, r²SCAN+rVV10 overbound by a mean 7% (0.9 eV). Removal energies haven't been checked against measurements, and aren't etch rates. They can jump by several eV between coverages, with how well the hole heals. Of about 1,600 whose remaining atoms another calculation also reached, a fifth were over 10% lower with the rest in its lowest known form. RPBE's removal energies can be far below the others'. In one test each on Si, TiN and HfO₂, relaxing the slabs in RPBE at its own volume raised them by 1, 5 and 19% (up to 0.65 eV), which closed under a fifth of that difference. A second search, twice as hard and from another seed, ended over 0.05 eV a cell above or below the first in 3 of 78 plain overlayers, and in 33 of 76 rebuilt layers. Those 33 differed by a median 3% of the mean reaction energy (0.04 eV), and four by over 10%. On the same structures and one k-point, VASP differed from our DFT code by a mean 0.7% in both 173 reaction energies (0.01 eV) and 100 removal energies (0.03 eV).", "lowest_structure_in_r²SCAN+rVV10": "The added atoms lie on the surface, and break none of its back bonds. Still whole: 0 of the 3 HF.", "reaction_energies_eV (negative is downhill)": [{"reaction": "HF(g) → HF(surface, split or whole)", "mean_from_the_starting_surface": {"r²SCAN+rVV10": -2.05, "RPBE": -1.42, "rev-vdW-DF2": -1.75, "HSE06": -1.74}, "methods_on_its_sign": "they agree", "mean_from_1_to_3_in_the_cell": {"r²SCAN+rVV10": -1.99, "RPBE": -1.38, "rev-vdW-DF2": -1.7, "HSE06": -1.68}}], "taking_off_an_atom": {"about": "The energy to take one atom of the surface into the gas, alone or with ligands from within 5 Å. PET-MAD-S ranked up to 12 unlike atoms that have enough within that reach, mostly with only their own and the nearest others, and DFT relaxed what the easiest of those left behind. That had no further search, so each value is an upper bound on its reaction's energy in this cell. A lone atom was taken from a modified site. Bonds and moves are net changes, since a like atom can drop into the hole. Only these products were tried.", "from_this_surface": [{"leaves_as": "H₂O(g)", "its_unpaired_electrons_in_r²SCAN+rVV10": 0, "energy_eV": {"r²SCAN+rVV10": 2.73, "RPBE": 1.88, "rev-vdW-DF2": 2.37, "HSE06": 2.35}, "methods_on_the_sign": "they agree", "bonds_cut": {"In–O": 3, "O–H": 1}, "its_ligands": "It had 1 of its 2 ligands, and took 1 from other atoms.", "atoms_tried": 3, "largest_move_of_the_rest_Å": 0.19}]}, "the_modified_layer": {"about": "All in r²SCAN+rVV10, as means over each group. For the surface's own atoms, two numbers are the values before and after the modification. Bonds are judged by distance. A back bond joins two of the starting surface's atoms, other than H and terminal groups, and counts as broken once it's 25% longer or another atom has gone into it. ICOHP (more negative for a stronger covalent bond, and not a bond energy) and the bond order ICOBI come from our DFT code's own, still provisional projection, and compare only between bonds of the same elements. Bader's charges are left out where their basins are in doubt. Löwdin's depend on the projection, and show only trends.", "added_atoms": [{"atoms": "3 F, bonded to 2 In", "height_over_those_Å": 1.28, "Bader_charge_e": -0.79, "Löwdin_charge_e": -0.54, "F–In": {"length_Å": 2.25, "range_Å": [2.2, 2.3], "ICOHP_eV": -2.87, "ICOBI": 0.3}}, {"atoms": "3 H, bonded to 1 O", "height_over_those_Å": 0.96, "Bader_charge_e": 0.58, "Löwdin_charge_e": 0.41, "H–O": {"length_Å": 0.964, "ICOHP_eV": -9.33, "ICOBI": 0.83}}], "lowest_and_highest_added_atom_over_the_starting_top_Å": [0.37, 1.09], "mean_distance_to_the_nearest_like_added_atom_Å": {"H": 3.41, "F": 7.19}, "the_surface's_atoms": [{"atoms": "6 In, bonded to 1 F of the added atoms", "rise_Å": 0.12, "Bader_charge_e": [1.89, 1.99], "change_of_Löwdin_charge_e": 0.05, "back_bonds_an_atom": {"before": 5.0, "kept": 5.0}, "kept_back_bonds": {"to": "O", "length_Å": [2.152, 2.198], "ICOHP_eV": [-3.83, -3.46], "ICOBI": [0.484, 0.421]}}, {"atoms": "3 O, bonded to 1 H of the added atoms", "rise_Å": 0.13, "Bader_charge_e": [-1.24, -1.26], "change_of_Löwdin_charge_e": 0.06, "back_bonds_an_atom": {"before": 3.0, "kept": 3.0}, "kept_back_bonds": {"to": "In", "length_Å": [2.138, 2.341], "ICOHP_eV": [-4.13, -2.49], "ICOBI": [0.532, 0.306]}}], "broken_back_bonds_in_the_cell": 0}, "levels_eV": {"about": "The edges are the highest filled and lowest empty levels on the mesh, from the vacuum over the top face. The whole slab's are often states of its untreated back. They are a thin slab's, which may be surface states, and aren't the bulk's ionisation energy or electron affinity.", "edges": {"r²SCAN+rVV10": {"before": {"whole_slab": [-6.5, -5.09]}, "after": {"whole_slab": [-6.16, -4.76]}}, "HSE06": {"before": {"whole_slab": [-7.18, -4.8]}, "after": {"whole_slab": [-6.87, -4.48]}}}, "rise_of_the_vacuum_level_over_the_held_atoms'_potential": {"r²SCAN+rVV10": -0.34, "RPBE": -0.29, "rev-vdW-DF2": -0.32, "HSE06": -0.32}}, "other_structures": {"others_that_r²SCAN+rVV10_relaxed_to_within_0.01_to_0.2_eV_a_cell": 6, "some_with_other_sites_or_bonds (which needn't be the next lowest)": [{"r²SCAN+rVV10_energy_above_this_one_eV_a_cell": 0.08, "added_atoms": "3 H bonded to 1 O; 2 F bonded to 2 In; 1 F bonded to 3 In. Broken bonds of the surface's own: 2. New ones: 1."}]}, "structure": {"about": "Relaxed in r²SCAN+rVV10, in Cartesian Å, and without its 58 deepest atoms.", "cell": [[14.324, 0.0, 0.0], [-7.162, 12.405, 0.0], [0.0, 0.0, 27.0]], "added": ["H -5.43 11.46 11.04", "H -0.05 1.97 11.04", "H 5.48 11.37 11.04", "F 1.95 11.93 10.31", "F 2.20 4.75 10.31", "F -4.15 8.12 10.31"], "others": ["O -5.51 11.38 10.08", "O 0.05 1.95 10.08", "O 5.44 11.48 10.08", "O 10.87 2.26 9.66", "O 6.93 8.28 9.66", "O 3.68 1.86 9.66", "O 5.48 5.24 9.47", "O 7.04 2.12 9.47", "O 8.96 5.04 9.47", "O -1.78 11.63 9.42", "O -2.02 5.05 9.42", "O 3.80 8.13 9.42", "In 10.83 0.18 9.11", "In 1.90 2.93 9.11", "In 8.75 9.29 9.11", "In 7.29 6.28 9.04", "In 8.96 2.95 9.04", "In 5.24 3.17 9.04", "In 10.65 6.33 8.96", "In 7.32 0.01 8.96", "In 3.51 6.06 8.96", "In 7.16 12.40 8.92", "In -1.70 3.05 8.77", "In 5.37 9.41 8.77", "In -3.67 12.35 8.77", "In -1.77 9.70 8.63", "In -0.36 6.03 8.63", "In 2.12 9.08 8.63", "O 0.38 10.22 8.50", "O 1.50 6.96 8.50", "O -1.88 7.63 8.50", "O -3.89 10.22 8.16", "O 0.25 3.92 8.16", "O 3.64 10.66 8.16", "O 9.11 0.83 8.10", "O 3.32 4.09 8.10", "O 9.04 7.48 8.10", "O 12.66 0.94 7.98", "O 1.64 0.96 7.98", "O 7.17 10.49 7.98", "O 7.02 6.04 6.95", "O 5.58 3.06 6.95", "O 8.88 3.30 6.95", "O 10.86 5.90 6.74", "O 6.84 0.05 6.74", "O 3.78 6.45 6.74", "O -1.95 3.37 6.58", "O 5.21 9.03 6.58", "O -3.27 12.40 6.58", "O -0.31 6.23 6.48", "O -1.61 9.56 6.48", "O 1.92 9.02 6.48", "In -2.05 7.43 6.13", "In 0.30 10.46 6.13", "In 1.74 6.91 6.13", "In 8.96 6.96 6.10", "In 8.70 1.16 6.10", "In 3.82 4.28 6.10", "In -3.60 10.33 5.98", "In 3.58 10.35 5.98", "In 0.01 4.12 5.98", "In 7.16 4.13 5.96"]}, "run_times": ["r²SCAN+rVV10 relaxation of the starting surface in our DFT code, with other functionals' single points (120 atoms): 1,735 s on 16 vCPUs (Intel Xeon).", "r²SCAN+rVV10 relaxations of a gas in our DFT code, with other functionals' single points, 2 runs (2 to 3 atoms): 800 to 1,851 s each on 8 vCPUs (AMD EPYC).", "relaxations with the treatment undone, on the learned potential PET-MAD-S (1.6): 45 s on 16 vCPUs (AMD EPYC).", "HSE06 single points in our DFT code, from r²SCAN+rVV10's states, 2 runs (120 to 126 atoms): 53 to 76 s each on one H200.", "basin hopping on the learned potentials PET-MAD-XS and PET-MAD-S (1.6), 2 runs (126 atoms): 1,581 to 1,940 s each on 16 vCPUs (AMD EPYC, Intel Xeon).", "r²SCAN+rVV10 relaxations of a coverage's candidates in our DFT code, with other functionals' single points (126 atoms): 4,118 s on 16 vCPUs (Intel Xeon).", "relaxations with a learned potential, and not DFT (126 atoms): 2 s on one shared H100.", "r²SCAN+rVV10 relaxations of the surfaces that products leave behind, in our DFT code, with other functionals' single points (123 atoms): 2,120 s on 16 vCPUs (Intel Xeon)."]}